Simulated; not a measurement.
{"formula": "BiCrO4", "space_group": "P2_1/c", "property": "magnetic ground state among collinear orders", "method": {"name": "r²SCAN+U+rVV10 (U = 1 eV on Cr)", "program": "dft", "known_error": "On oxides and halides with a U in our tests, it told rightly whether a magnet has a net moment or is an antiferromagnet in 158 of 184, missed measured ordered moments by 0.3 μB on average, and gave an order to 10 of 11 that really have none. Its competing phases and elements may have used any of our builds. Put on one zero, their energies agreed within 0.13 meV per atom in nine of ten, but about one magnetic run in fifty ended in another state."}, "notes": ["The moments are spins alone, and a site's is that within a sphere whose radius is about 0.4 of its atom's shortest bond.", "A label such as O1 counts that element's sites, in the structure's order.", "The values with spin–orbit coupling rest on a further run, with no atom moved and the spins started along c. All the others leave it out."], "caution": "Some of these results are doubtful; see the notes after them.", "structure": {"cell": {"a": 6.866, "b": 7.192, "c": 8.223, "beta": 127.21}, "sites": [["Bi", "4e", 0.2268, 0.152, 0.4314], ["Cr", "4e", 0.3065, 0.6645, 0.6048], ["O", "4e", 0.134, 0.648, 0.0187], ["O", "4e", 0.1931, 0.0132, 0.9436], ["O", "4e", 0.3701, 0.6068, 0.8398], ["O", "4e", 0.3854, 0.213, 0.7738]], "relaxed_in": "r²SCAN+U+rVV10 (U = 1 eV on Cr)", "starting_structure": "a calculated one from the Alexandria database"}, "values": {"magnetic_order": "ferromagnetic", "kind_of_order_is_decided_in_this_method": true, "net_moment_μB_per_formula_unit": 1.0, "magnetisation_T": 0.14, "site_moments_μB": {"Cr": 0.79, "O1": -0.05, "O2": -0.05}, "with_spin_orbit": {"sizes_of_spin_moments_μB": {"Cr": 0.78}, "net_spin_moment_μB_per_formula_unit": 0.99}, "without_it_on_the_same_k_points": {"sizes_of_spin_moments_μB": {"Cr": 0.79}, "net_spin_moment_μB_per_formula_unit": 1.0}, "list_of_orders": [{"order": "parallel spins", "energy_meV_per_magnetic_atom": 0}, {"order": "spins opposed in all of the Cr–Cr pairs at 4.18 Å, none at 4.25 Å and none at 4.29 Å", "energy_meV_per_magnetic_atom": 1.3}, {"order": "spins opposed in all of the Cr–Cr pairs at 4.18 Å, half at 4.25 Å and half at 4.29 Å", "energy_meV_per_magnetic_atom": 2.8}, {"order": "spins opposed in all of the Cr–Cr pairs at 4.18 Å, all at 4.25 Å and all at 4.29 Å", "energy_meV_per_magnetic_atom": 2.9}]}, "ground_state": {"method": "r²SCAN+U+rVV10", "program": "dft", "energy_above_hull_meV_per_atom": 59}, "notes_on_the_results": {"notes": ["By their coarse meshes of k-points, the list's energies can be several meV off.", "Another structure of this formula, one built by analogy with a form of BiVO₄, in space group I4_1/a, lies 8 meV per atom below the crystal.", "This is the lowest state found from 15 collinear starts. The list's distances and energies, per Cr, are from rougher runs with fewer k-points, on the structure relaxed from parallel spins. With the two compared states relaxed and with the full k-points, the best other state lies 1.2 meV per Cr higher. The list leaves out further states, from +3.1 up.", "The electrons with a U may settle in several states, and this is the lowest that a search found in this cell.", "In our tests on oxides of tetravalent or pentavalent Cr, so narrow a gap in r²SCAN with a U was typically a quarter of HSE06's. So it may be several times too narrow, though the only one that we could set against measurement was too wide."]}}